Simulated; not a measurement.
{"formula": "HfAl2", "space_group": "P6_3/mmc", "property": "Seebeck coefficient against doping and temperature", "of": {"carriers": "holes"}, "method": {"name": "Boltzmann equation at a constant relaxation time, on r²SCAN's bands with spin–orbit coupling", "program": "The DFT code and BoltzTraP2 26.3.1", "known_error": "In our tests on six undoped semimetals at 300 K, it had the wrong sign in four, and missed the measured coefficients by 9 to 177 μV/K. In later tests with the DFT code on ScAs and WSi₂, whose bands overlap by over 1 eV, it had the right signs, and missed their small coefficients by up to 7 μV/K. Our only test on a doped crystal whose bands overlap by over 0.1 eV in r²SCAN was Cu₃SbSe₄, which is really a semiconductor, and there it missed measured coefficients by up to 340 μV/K. Our checks add no k-points between the lines that a note describes, so a value can occasionally be off by several times what they show, above all where many bands cross near an edge, as in a supercell."}, "notes": ["Each mass is that of one parabolic band with as many holes and the same conductivity or Seebeck coefficient. Those are of the holes alone, and count the undoped crystal's own among them.", "The values without an axis are for grains of all orientations side by side.", "While one sign of carrier conducts, the coefficient depends on how the relaxation time changes with energy, and not on its length. The second set of values has scattering in proportion to the density of states, which in doped crystals missed measurements by more, nearly always falling short, and sometimes had the wrong sign. Among undoped semimetals it had the measured sign in CoSi, NbP, NbAs, TaAs and ScAs, but on r²SCAN's bands not in Fe₂VAl.", "Doping only moves the Fermi level in the static crystal's bands, which is crude at 10²¹ per cm³. Phonon drag and polarons are left out, and whether the crystal can be so doped or so heated isn't calculated."], "caution": "Some of these results are doubtful; see the notes after them.", "values": {"net_doping_per_cm3": [1e+18, 1e+19, 1e+20, 1e+21], "seebeck_coefficient_microvolt_per_K": {"300 K": [-12, -12, -7, 39], "600 K": [-5, -5, -1, 32], "900 K": [-8, -8, -5, 19]}, "seebeck_coefficient_with_scattering_by_density_of_states_microvolt_per_K": {"300 K": [-26, -25, -19, 21], "600 K": [-38, -37, -34, -3], "900 K": [-38, -38, -37, -21]}, "seebeck_coefficient_by_axis_microvolt_per_K": {"a": {"300 K": [-11, -10, -4, 49], "600 K": [0, 1, 5, 39], "900 K": [-2, -2, 1, 25]}, "c": {"300 K": [-14, -14, -11, 21], "600 K": [-15, -15, -12, 18], "900 K": [-19, -19, -16, 7]}}, "conductivity_over_relaxation_time_1e18_per_ohm_m_s": {"300 K": [74, 73, 73, 84], "600 K": [93, 93, 93, 100], "900 K": [110, 110, 110, 110]}, "conductivity_over_relaxation_time_by_axis_1e18_per_ohm_m_s": {"a": {"300 K": [67, 67, 66, 81], "600 K": [88, 88, 88, 97], "900 K": [100, 100, 100, 110]}, "c": {"300 K": [87, 87, 86, 90], "600 K": [100, 100, 100, 100], "900 K": [120, 120, 120, 120]}}, "undoped_seebeck_coefficient_microvolt_per_K": {"300 K": -12, "600 K": -5, "900 K": -8}, "undoped_seebeck_coefficient_with_scattering_by_density_of_states_microvolt_per_K": {"300 K": -26, "600 K": -38, "900 K": -38}, "undoped_seebeck_coefficient_by_axis_microvolt_per_K": {"a": {"300 K": -11, "600 K": 0, "900 K": -2}, "c": {"300 K": -14, "600 K": -15, "900 K": -19}}, "undoped_conductivity_over_relaxation_time_1e18_per_ohm_m_s": {"300 K": 74, "600 K": 93, "900 K": 110}, "undoped_conductivity_over_relaxation_time_by_axis_1e18_per_ohm_m_s": {"a": {"300 K": 67, "600 K": 88, "900 K": 100}, "c": {"300 K": 87, "600 K": 100, "900 K": 120}}, "undoped_carriers_of_each_sign_per_cm3": {"300 K": 5e+20, "600 K": 7.2e+20, "900 K": 9.8e+20}, "fermi_level_below_the_valence_band_top_eV": {"300 K": [0.23, 0.23, 0.23, 0.29], "600 K": [0.22, 0.22, 0.23, 0.28], "900 K": [0.22, 0.22, 0.22, 0.28]}, "conductivity_mass_in_electron_masses": {"300 K": [0.32, 0.32, 0.33, 0.41], "600 K": [0.4, 0.4, 0.4, 0.47], "900 K": [0.49, 0.49, 0.5, 0.56]}, "seebeck_mass_in_electron_masses": {"300 K": [1.5, 1.5, 1.5, 2.3], "600 K": [1.7, 1.7, 1.7, 2.0], "900 K": [1.7, 1.7, 1.7, 1.8]}, "highest_power_factor_over_relaxation_time_1e10_W_per_m_K2_s": {"300 K": 13, "600 K": 10, "900 K": 4.0}, "doping_at_that_power_factor_per_cm3": {"300 K": 1e+21, "600 K": 1e+21, "900 K": 1e+21}, "seebeck_coefficient_at_that_power_factor_microvolt_per_K": {"300 K": 39, "600 K": 32, "900 K": 19}, "overlap_of_these_bands_eV": 0.47}, "structure": {"cell": {"a": 5.232, "c": 8.645}, "sites": [["Hf", "4f", "1/3", "2/3", 0.0643], ["Al", "2a", 0, 0, 0], ["Al", "6h", 0.8292, 0.6584, 0.25]], "relaxed_in": "r²SCAN", "starting_structure": "a calculated one from the Materials Project"}, "ground_state": {"method": "r²SCAN", "program": "dft", "energy_above_hull_meV_per_atom": 0, "magnetic_order": "none"}, "notes_on_the_results": {"notes": ["The undoped crystal's own electrons and holes change the coefficient by 10 μV/K or more up to 10²¹ per cm³ at 300 K, up to 10²¹ at 600 K and up to 10²¹ at 900 K, and the second set's often at heavier doping and lower temperature too. Those values, of which some even have their sign reversed, hang on the overlap, and on giving electrons and holes the same relaxation time. HSE06 gives these bands no gap.", "The bands have an overlap of 0.47 eV, against an overlap of 0.48 eV without spin–orbit coupling. A narrow gap or an overlap can change much with the method, and these results with it.", "Within 0.3 eV of their top, the valence bands have maxima at a point near k = (0.33, 0.33, 0.37) (4 valleys), at a point near k = (0.18, 0.18, 0) (6 valleys, 0.11 eV lower), at H (2 valleys, 0.17 eV lower) and at a point near k = (0.5, 0, 0.1) (6 valleys, 0.22 eV lower). Here k is in the reciprocal axes of the conventional cell. Valleys with a barrier of under 15 meV between them count as one. Where two bands cross, the interpolation can make the crossing look like a valley.", "The sums count the calculated bands' states within 1.2 eV of the band edges, with BoltzTraP2's limit on the Fermi function's argument (fd._FD_XMAX) set to 60. For the second set, our script finds the mean squared velocity at each energy in bins of 0.005 meV, on up to eight randomly shifted k-meshes.", "BoltzTraP2 interpolated the bands from 2,221 k-points that symmetry leaves distinct, and misses further points near the edges by about 4 meV. The crystal's lattice planes lie up to 8.6 Å apart, so each k-point near a band edge was put on a line of 20 across the zone, at right angles to those planes. As a check, the sums were repeated with lines of half as many, and with a Fourier series that is smoother from one line to the next, and on a coarser mesh of the interpolated bands, each time with other random shifts. That changes the given tables of Seebeck coefficients and conductivities by 3% or less, with a coefficient's size taken as at least 86 μV/K and at most 500.", "If the real crystal has a gap, even HSE06 may leave it too narrow or closed, since the structure was relaxed without one, which can move the bonds that set it.", "The undoped values hang on the overlap, and the coefficient above all on the assumption that electrons and holes have the same relaxation time.", "The highest power factor is sought among the dopings of 10¹⁷ to 10²¹ per cm³ that give the coefficient the carriers' own sign, and leave the Fermi level within 0.5 eV of the overlap. At 300, 600 and 900 K it is still rising at one of those limits. At 300, 600 and 900 K its coefficient is under 100 μV/K in size, so the carriers' own conduction of heat would leave a poor thermoelectric.", "The remaining notes are on the crystal's structure and ground state.", "Learned potentials relaxed some other structures of this formula and put them higher, and DFT didn't calculate them, so one may still be lower."]}, "run_times": {"this_property": ["r²SCAN+SOC single point with band energies, 11 runs (12 atoms, 320 k-points): from 20 s (bands at 24 k-points) to 2.4 min (bands at 229 k-points) on 16 vCPUs, summing to 16 min.", "BoltzTraP2, band interpolation and Boltzmann transport, 4 runs (12 atoms, 13 bands): from 74 s to 2.9 min (both of those: 2,221 irreducible k-points) on 4 vCPUs (AMD EPYC), summing to 8.6 min.", "BoltzTraP2, band interpolation and search for valleys (12 atoms, 13 bands, 628 irreducible k-points): 23 s on 4 vCPUs (Intel Xeon).", "Together these used 4.8 vCPU-hours."]}}